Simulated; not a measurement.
{"title": "HF breaking the Si–O back bond of (*O)₃SiF, with H₂O as the proton's relay, on α-cristobalite SiO₂(101) with 4.9 single silanols per nm² (strained by -4%)", "sort": "cleavage of a back bond", "process": "chemical etching, by neutral molecules or atoms in a vacuum, with no ions, light or solvent", "equation": "(*O)₃SiF + HF(g) + H₂O(g) → (*O)₂SiF₂ + *OH + H₂O(g)", "notation": "A star marks an atom that is bound to the rest of the solid, a dot a dangling bond, and (g) one molecule or atom in the gas.", "surface": "α-cristobalite SiO₂(101) with 4.9 single silanols per nm². The slab was compressed by 4% along both directions of its plane, and its held atoms kept their heights. On the reacting Si atom, F took the place of OH.", "molecules": ["HF, hydrogen fluoride", "H₂O, water"], "series": [{"series": "A molecule breaks one of a surface atom's bonds (the etchant: HF; the surface: α-cristobalite SiO₂(101) with 4.9 single silanols per nm²; the site: 1; the bond: to *O (a back bond); the atom's end groups: F; the atom's bonds to the solid: 3; the strain, in %: -4)", "what_changes": "the proton's relay", "here": "H₂O"}, {"series": "A molecule breaks one of a surface atom's bonds (the etchant: HF; the proton's relay: H₂O; the surface: α-cristobalite SiO₂(101) with 4.9 single silanols per nm²; the site: 1; the bond: to *O (a back bond); the atom's end groups: F; the atom's bonds to the solid: 3)", "what_changes": "the strain, in %", "here": "-4"}], "method": {"slab": "The slab was cut from the bulk crystal, with two sheets of tetrahedra. Its lowest layers are held at the bulk's places, and their cut bonds are capped with H. Its top was annealed with the learned potential PET-MAD-S 1.6, and r²SCAN+rVV10 then chose among several forms. For this record DFT relaxed all but the 40 held atoms of the slab's 111 (Si₃₂H₁₅O₆₃F), in a periodic cell of 12.34 by 12.34 Å at 99° (1.50 nm²) that is 25 Å high. The cell's sides and the held atoms' places were set beforehand, with our DFT code, another plane-wave PAW code.", "dft": "Plane-wave PAW DFT in VASP 6.6.1, with a cutoff of 500 eV, the Γ point alone, Gaussian smearing of 0.01 eV and a dipole correction. Each gas is one molecule in a box, at the same cutoff. The PAW datasets are VASP's F_GW_new, H_GW, O_GW_new and Si, whose projectors are applied in real space on slabs. Structures were converged on r²SCAN+rVV10's own forces, to 0.03 eV/Å unless a doubt says otherwise, by our optimiser, in which a learned potential only chooses the next point. Each energy is then a single point from a fresh start, with its total moment held at a whole number. Where a closed shell on a slab had orbitals that polarise easily, or a narrow gap, a start with opposed moments was tried too, and a triplet if that won, if the gap was narrow or, in r²SCAN+rVV10, if one atom had filled and empty levels close together. A molecule with a small gap was tried at other total moments. Other methods began from r²SCAN+rVV10's moments, and on a slab kept an open shell's total. The lowest state is given, and that search can miss a lower one. The values in HSE06-D3(BJ), rev-vdW-DF2 and RPBE are such single points on r²SCAN+rVV10's structures, and not those methods' own minima or saddles. RPBE has no dispersion term, so can put a state that dispersion binds, as it does a large adsorbed molecule, far too high. Short launches in RPBE start each run, seed its spins, and print the charges of r²SCAN+rVV10's orbitals, which they then hold still. Their energies and forces, of which VASP can warn, aren't used. HSE06's exact exchange is on VASP's coarser grid (PRECFOCK = Fast), which by an estimate puts about 1% of such cases off by 0.02 to 0.05 eV, or over 10% of a small value.", "search": "Paths were searched with the potential PET-MAD (PET-MAD-S 1.6, learned from r²SCAN without spin), with D3(BJ) added. From 3 choices of reacting atoms it relaxed 179 poses with the bonds half made, tried to climb from 30 of them to saddles, and drove the bonds from 16 other starts, and found 17 paths, repeats included. 7 of the lowest paths were then tried in DFT. The record gives one that runs downhill from the gas if there is one, and otherwise the lowest, preferring those without side reactions. Each saddle has a negative curvature in DFT, and was followed down on both sides. A lower path, or another reaction altogether, may exist. Any barrier between the gas and the path's start wasn't searched for in DFT. Beside those counts, a second search from 40 new starts, with another learned potential, offered DFT two further paths. The lowest product was also sought by a second search, from new starts. Adsorbed forms were then sought again, by 236 relaxations on PET-MAD, this time also keeping those in which a proton passes to a base. DFT relaxed none of the new forms.", "clusters": "A value “on a cluster” is the slab's in HSE06-D3(BJ), plus the named method's less HSE06-D3(BJ)'s on H8F2O4Si2, which is cut from each structure around the reacting atoms, with H on its 5 cut bonds. A gas is its own cluster. Those runs are PySCF's, all-electron and scalar-relativistic (X2C), with density fitting and no counterpoise correction. The functionals are in x2c-TZVPPall with added diffuse functions, and the VV10 and rVV10 terms are evaluated on densities that were converged without them. CCSD(T) is on restricted Hartree–Fock orbitals in x2c-TZVPPall, with a frozen core, and without the empty natural orbitals that MP2 and HSE06 hardly fill. MP2 adds those orbitals and the step to x2c-QZVPPall with diffuse functions, without extrapolating. Whatever the cluster leaves out, such as most of a molecule's binding by dispersion, stays the hybrid's. As a test of the cut, the change from r²SCAN+rVV10 to HSE06-D3(BJ) in the barrier differs by 0.03 eV between cluster and slab, or 3% of that value. In six steps of deposition, ωB97M-V's values on a cluster lay a mean 0.07 eV (6%) from its values on the whole slab in our DFT code, mostly binding more, and 0.19 eV (25%) for one adsorption.", "zero_point_terms": "They are harmonic, from the vibrations of 11 atoms at and around the reacting bonds, with all the others held. DFT's are from central differences of 0.03 Å, which soften the turning of an X–H, so that a free H₂'s or HF's reads up to about 200i cm⁻¹. "}, "known_errors": ["Where 17 saddles from the same search were set against experiments, mostly for small molecules on silicon and metals, r²SCAN+rVV10's energy from the gas was off by 0.38 eV on average (70% of their mean size), and too low in 16. Against seven measured activation energies of eliminations from silanes, halodisilanes and germanes in the gas, r²SCAN+rVV10 with zero-point terms was off by 0.18 eV on average (8%), and missed our mark on the changes between like reactions (0.28 eV off, or about 100% of their mean size). On those molecules ωB97M-V (7%) and CCSD(T) (5%) met our marks. The highest step of one atom's removal didn't predict the measured activation energies of eight whole etches of Si and SiO₂, and missed our mark. Three of those, all by halogens or their atoms, had a stage for which no path to a stable product was found, and the other five were off by 0.8 eV on average (about 80%). These checks, and any counts of repeated searches, are from calculations in our DFT code, another code. The quickest 26 of 28 steps that were searched afresh in both codes had the same sort of outcome, though in one a search found only a part of the path. Their r²SCAN+rVV10 barriers and other energies differed by a mean 0.018 eV (under 2%), and by at most 0.05 eV but for two reaction energies (0.13 and 0.28 eV), whose searches probably found different products. The other 2 weren't compared.", "In a random 44 steps with a whole barrier, a harder search from another seed moved that by a mean 0.04 eV (3%), and lowered no highest saddle by over 0.05 eV, but in two it found only a barrier 0.3 or 0.5 eV (5 or 48%) higher. Of eight with a partial or stray path, it lowered one by 1.05 eV (75% of those barriers' mean). Of 11 with no barrier, it gave a saddle in one. ", "Energies are electronic ones, extrapolated to no smearing, with no zero-point, thermal or entropy terms and no spin–orbit coupling. They hold for this slab and coverage, and the slab's size wasn't varied for this case.", "A lower adsorbed form may still lie nearby. "], "reacting_bonds": {"mechanism_searched": "The reacting Si atom gains F, and the O atom from which it parts gains H. The proton goes by way of H₂O, which takes it and gives up one of its own.", "site_and_mechanism": "by a relay", "bonds_to_form": ["Si81–F112", "O114–H113", "O78–H115"], "bonds_to_break": ["F112–H113", "O114–H115", "Si81–O78"]}, "outcome": "Two saddles were found on the path. The step's largest rise is from the adsorbed complex to the products apart.", "values": [{"quantity": "barrier", "definition": "The energy of saddle 1 less that of the adsorbed complex. It's the path's largest rise from a minimum to a later saddle. The path itself starts 0.15 eV above the latter, and no barrier between those two was calculated.", "eV": {"r²SCAN+rVV10": 1.32, "CCSD(T) on a cluster": 1.58, "HSE06-D3(BJ)": 1.53, "rev-vdW-DF2": 1.38, "RPBE": 1.82, "ωB97M-V on a cluster": 1.47}, "agreement": "The slab's 3 methods with dispersion span 0.21 eV, or 16% of r²SCAN+rVV10's value.", "zero_point_term_to_add_eV": {"r²SCAN+rVV10": -0.05}}, {"quantity": "saddle's energy from the gas", "definition": "The energy of saddle 1 less that of the reactants apart. It's negative where the saddle lies below the gas's level.", "eV": {"r²SCAN+rVV10": 0.01, "CCSD(T) on a cluster": 0.48, "HSE06-D3(BJ)": 0.31, "rev-vdW-DF2": 0.16, "RPBE": 1.14, "ωB97M-V on a cluster": 0.32}, "agreement": "The slab's 3 methods with dispersion agree on the sign, and span 0.30 eV.", "zero_point_term_to_add_eV": {"r²SCAN+rVV10": 0.14}}, {"quantity": "reverse barrier", "definition": "The energy of saddle 1 less that of the path's end. It's the largest such rise on the way back from the path's end.", "eV": {"r²SCAN+rVV10": 0.27, "CCSD(T) on a cluster": 0.49, "HSE06-D3(BJ)": 0.34, "rev-vdW-DF2": 0.24, "RPBE": 0.53, "ωB97M-V on a cluster": 0.42}, "agreement": "The slab's 3 methods with dispersion span 0.10 eV, or 37% of r²SCAN+rVV10's value.", "zero_point_term_to_add_eV": {"r²SCAN+rVV10": -0.05}}, {"quantity": "largest rise", "definition": "Each method's own largest rise from one state to a later one, between the reactants and the products, among the states that it calculated. In r²SCAN+rVV10 it's from the adsorbed complex to the products apart. In r²SCAN+rVV10 its surface after the step lies 0.67 eV above the lowest product found, so a better way to the gas may need up to that much less.", "eV": {"r²SCAN+rVV10": 1.46, "CCSD(T) on a cluster": 1.58, "HSE06-D3(BJ)": 1.53, "rev-vdW-DF2": 1.45, "RPBE": 1.82, "ωB97M-V on a cluster": 1.47}, "agreement": "The slab's 3 methods with dispersion span 0.08 eV, or 5% of r²SCAN+rVV10's value.", "zero_point_term_to_add_eV": {"r²SCAN+rVV10": -0.08}}, {"quantity": "adsorption energy", "definition": "The energy of the adsorbed complex less that of the reactants apart. It's negative where the gas binds, before it reacts. Only places near the reacting sites were searched.", "eV": {"r²SCAN+rVV10": -1.31, "CCSD(T) on a cluster": -1.1, "HSE06-D3(BJ)": -1.22, "rev-vdW-DF2": -1.21, "RPBE": -0.67, "ωB97M-V on a cluster": -1.15}, "agreement": "The slab's 3 methods with dispersion agree on the sign, and span 0.10 eV, or 8% of r²SCAN+rVV10's value. RPBE, without dispersion, has the same sign as r²SCAN+rVV10.", "zero_point_term_to_add_eV": {"r²SCAN+rVV10": 0.18}}, {"quantity": "reaction energy", "definition": "The energy of the products apart less that of the reactants apart. It's negative where the step releases energy. The surface after was relaxed from this path's end, and may not be in its lowest form.", "eV": {"r²SCAN+rVV10": 0.15, "CCSD(T) on a cluster": 0.31, "HSE06-D3(BJ)": 0.31, "rev-vdW-DF2": 0.24, "RPBE": 0.62, "ωB97M-V on a cluster": 0.25}, "agreement": "The slab's 3 methods with dispersion agree on the sign, and span 0.16 eV, or 107% of r²SCAN+rVV10's value. RPBE, without dispersion, has the same sign as r²SCAN+rVV10.", "zero_point_term_to_add_eV": {"r²SCAN+rVV10": 0.1}}, {"quantity": "reaction energy to the lowest product found", "definition": "The same equation's energy, to the lowest product of a separate search over sites and conformers, which a learned potential proposed and DFT relaxed. No path to that product was calculated. This case's series take this value. Its route or site: by a relay. In it O57 is bonded to H115 and Si53; Si81 is bonded to F111, F112, O85 and O78; F112 is bonded to Si81; H115 is bonded to O57.", "eV": {"r²SCAN+rVV10": -0.52, "HSE06-D3(BJ)": -0.37, "rev-vdW-DF2": -0.42, "RPBE": -0.11}, "agreement": "The slab's 3 methods with dispersion agree on the sign, and span 0.15 eV, or 29% of r²SCAN+rVV10's value. RPBE, without dispersion, has the same sign as r²SCAN+rVV10."}, {"quantity": "reaction energy before anything leaves", "definition": "The energy of the path's end less that of the reactants apart.", "eV": {"r²SCAN+rVV10": -0.26, "CCSD(T) on a cluster": -0.01, "HSE06-D3(BJ)": -0.04, "rev-vdW-DF2": -0.08, "RPBE": 0.61, "ωB97M-V on a cluster": -0.1}, "agreement": "The slab's 3 methods with dispersion agree on the sign, and span 0.22 eV, or 85% of r²SCAN+rVV10's value. RPBE, without dispersion, has the opposite sign to r²SCAN+rVV10.", "zero_point_term_to_add_eV": {"r²SCAN+rVV10": 0.19}}, {"quantity": "desorption energy of what leaves", "definition": "The energy of the products apart less that of the path's end. It includes the surface's relaxation afterwards, and no barrier to it was searched for. In r²SCAN+rVV10 its surface after the step lies 0.67 eV above the lowest product found, so a better way to the gas may need up to that much less.", "eV": {"r²SCAN+rVV10": 0.41, "CCSD(T) on a cluster": 0.33, "HSE06-D3(BJ)": 0.35, "rev-vdW-DF2": 0.32, "RPBE": 0.01, "ωB97M-V on a cluster": 0.35}, "agreement": "The slab's 3 methods with dispersion agree on the sign, and span 0.09 eV, or 22% of r²SCAN+rVV10's value.", "zero_point_term_to_add_eV": {"r²SCAN+rVV10": -0.09}}], "rate_constants": {"about": "log₁₀ of rates in s⁻¹ over one saddle at one site, by harmonic transition-state theory. Each takes its method's energies, and r²SCAN+rVV10's quantum vibrations of the atoms that the zero-point terms cover, with those under 50 cm⁻¹ raised to that. The spread is that of the methods with dispersion. It isn't the whole error, since tunnelling, other paths, anharmonic motion and the other atoms' entropy are left out. None is given where a barrier is too low for the theory, or from a molecule that the method binds by under 3kT. They haven't been checked against measurements, and aren't rates of growth or etching.", "tables": [{"of": "From the adsorbed complex over saddle 1. The molecule can desorb instead, so this doesn't rank gases by how readily they react. The products lie above this saddle, so the whole step can be far slower.", "rates": [{"celsius": 25, "log10_per_second": {"r²SCAN+rVV10": -9.5, "CCSD(T) on a cluster": -13.9, "HSE06-D3(BJ)": -13.0, "rev-vdW-DF2": -10.5, "RPBE": -17.9, "ωB97M-V on a cluster": -12.0}, "spread_in_decades": 4.4}, {"celsius": 250, "log10_per_second": {"r²SCAN+rVV10": -0.3, "CCSD(T) on a cluster": -2.9, "HSE06-D3(BJ)": -2.3, "rev-vdW-DF2": -0.9, "RPBE": -5.1, "ωB97M-V on a cluster": -1.8}, "spread_in_decades": 2.6}, {"celsius": 600, "log10_per_second": {"r²SCAN+rVV10": 4.6, "CCSD(T) on a cluster": 3.0, "HSE06-D3(BJ)": 3.4, "rev-vdW-DF2": 4.2, "RPBE": 1.7, "ωB97M-V on a cluster": 3.7}, "spread_in_decades": 1.6}]}, {"of": "Backwards from the path's end over saddle 1. The molecule can desorb instead, so this doesn't rank gases by how readily they react.", "rates": [{"celsius": 25, "log10_per_second": {"r²SCAN+rVV10": 8.0, "CCSD(T) on a cluster": 4.3, "HSE06-D3(BJ)": 6.8, "rev-vdW-DF2": 8.5, "RPBE": null, "ωB97M-V on a cluster": 5.6}, "spread_in_decades": 4.2}, {"celsius": 250, "log10_per_second": {"r²SCAN+rVV10": 9.3, "CCSD(T) on a cluster": 7.2, "HSE06-D3(BJ)": 8.6, "rev-vdW-DF2": 9.6, "RPBE": null, "ωB97M-V on a cluster": 7.9}, "spread_in_decades": 2.4}, {"celsius": 600, "log10_per_second": {"r²SCAN+rVV10": 9.9, "CCSD(T) on a cluster": 8.7, "HSE06-D3(BJ)": 9.5, "rev-vdW-DF2": 10.1, "RPBE": null, "ωB97M-V on a cluster": 9.1}, "spread_in_decades": 1.4}]}]}, "notes": ["Where two minima follow each other on the path, the saddle between them wasn't located. They can differ in conformation or in bonding."], "states": {"about": "All of these are r²SCAN+rVV10's, unless a key names another method. An atom's number is its place in the cell, and a bonded neighbour is any atom within about 1.3 times the sum of the covalent radii, which at a saddle can be a mere contact. Energies count from the surface before the step, with any arriving gas far away. An imaginary wavenumber is from DFT's curvature along a direction that the optimiser's model gave, so its size is roughly a lower limit. Stiff vibrations are the harmonic ones above 1300 cm⁻¹, of the atoms around the reacting bonds alone. A slab's gap and edges are those of the whole thin slab at its k-points, surface states and underside included, so they aren't the material's own. Where a molecule has no bound empty level, its LUMO is a state of its box. The dipole is the whole cell's, and is positive where its positive end is on top. Bader's charges are from VASP's smooth valence density, in basins that critic2 found, and in tests lay up to 0.23 e from those of our DFT code (about 6% of Si's, and 10% of H's). ", "in_order": [{"state": "the surface before the step", "is": "a minimum", "lengths_Å": {"Si81–O78": 1.61}, "bonded_neighbours_Å": {"O78": "Si81 1.61, Si54 1.62", "Si81": "F111 1.58, O85 1.60, O78 1.61, O57 1.61"}, "bader_charges_e": {"O78": -1.63, "Si81": 3.26}, "gap_eV": {"r²SCAN+rVV10": 6.84, "HSE06-D3(BJ)": 7.91}, "band_edges_from_the_vacuum_eV": {"r²SCAN+rVV10": {"highest_filled": -8.29, "lowest_empty": -1.46}, "HSE06-D3(BJ)": {"highest_filled": -9.23, "lowest_empty": -1.33}}, "dipole_e_Å": -0.09, "angles_deg": {"Si81–O78–Si54": 131}}, {"state": "the first arriving gas", "is": "a molecule of HF", "lengths_Å": {"F112–H113": 0.92}, "stiff_vibrations_per_cm": [4055], "bonded_neighbours_Å": {"F112": "H113 0.92", "H113": "F112 0.92"}, "bader_charges_e": {"F112": -0.77, "H113": 0.77}, "homo_lumo_gap_eV": {"r²SCAN+rVV10": 9.72, "HSE06-D3(BJ)": 10.73}}, {"state": "the second arriving gas", "is": "a molecule of H₂O", "lengths_Å": {"O114–H115": 0.96}, "stiff_vibrations_per_cm": [1629, 3778, 3882], "bonded_neighbours_Å": {"O114": "H115 0.96, H116 0.96", "H115": "O114 0.96"}, "bader_charges_e": {"O114": -1.25, "H115": 0.62}, "homo_lumo_gap_eV": {"r²SCAN+rVV10": 7.19, "HSE06-D3(BJ)": 7.95}}, {"state": "the adsorbed complex", "is": "a minimum off the path, the lowest that was found with the gas whole, which may lie at another site", "energy_eV": -1.31, "lengths_Å": {"O114–H113": 1.36, "F112–H113": 1.03, "O114–H115": 0.97, "F112–H103": 1.63, "H116–O100": 1.74}, "stiff_vibrations_per_cm": [1363, 1658, 2160, 3384, 3711], "bonded_neighbours_Å": {"O100": "H104 0.97, Si76 1.63", "H103": "O99 0.98", "F112": "H113 1.03", "H113": "F112 1.03", "O114": "H115 0.97, H116 0.98", "H115": "O114 0.97", "H116": "O114 0.98"}, "bader_charges_e": {"O100": -1.5, "H103": 0.71, "F112": -0.8, "H113": 0.75, "O114": -1.31, "H115": 0.68, "H116": 0.69, "sum over the atoms from the gas": 0.0}, "gap_eV": {"r²SCAN+rVV10": 6.72, "HSE06-D3(BJ)": 7.8}, "dipole_e_Å": -0.2}, {"state": "the path's start", "is": "a minimum", "energy_eV": -1.16, "lengths_Å": {"Si81–F112": 3.6, "O114–H113": 1.49, "O78–H115": 4.82, "F112–H113": 0.99, "O114–H115": 0.96, "Si81–O78": 1.6}}, {"state": "intermediate 1", "is": "a minimum", "energy_eV": -0.89, "lengths_Å": {"Si81–F112": 1.85, "O114–H113": 1.13, "O78–H115": 3.18, "F112–H113": 1.23, "O114–H115": 0.99, "Si81–O78": 1.64}}, {"state": "saddle 1", "is": "a saddle", "energy_eV": 0.01, "lengths_Å": {"Si81–F112": 1.71, "O114–H113": 0.99, "O78–H115": 1.2, "F112–H113": 1.59, "O114–H115": 1.23, "Si81–O78": 1.73}, "angles_deg": {"H113–F112–Si81": 113, "O78–Si81–F112": 93, "F112–H113–O114": 135, "H115–O114–H113": 96, "O114–H115–O78": 165, "Si81–O78–H115": 105}, "imaginary_wavenumber_per_cm": 317, "stiff_vibrations_per_cm": [1345, 1552, 1755, 3311, 3718], "bonded_neighbours_Å": {"O78": "H115 1.20, Si54 1.69, Si81 1.73", "Si81": "O85 1.65, O57 1.69, O78 1.73, F111 1.67, F112 1.71", "F112": "Si81 1.71", "H113": "O114 0.99", "H115": "O78 1.20, O114 1.23"}, "bader_charges_e": {"O78": -1.56, "Si81": 3.28, "F112": -0.84, "H113": 0.7, "O114": -1.3, "H115": 0.66}, "gap_eV": {"r²SCAN+rVV10": 6.42, "HSE06-D3(BJ)": 7.47}, "dipole_e_Å": 0.05}, {"state": "intermediate 2", "is": "a minimum", "energy_eV": -0.04, "lengths_Å": {"Si81–F112": 1.68, "O114–H113": 0.98, "O78–H115": 1.03, "F112–H113": 1.67, "O114–H115": 1.59, "Si81–O78": 1.78}}, {"state": "intermediate 3", "is": "a minimum", "energy_eV": -0.19, "lengths_Å": {"Si81–F112": 1.63, "O114–H113": 0.96, "O78–H115": 0.98, "F112–H113": 2.51, "O114–H115": 1.89, "Si81–O78": 2.03}}, {"state": "saddle 2", "is": "a saddle", "energy_eV": -0.16, "lengths_Å": {"Si81–F112": 1.62, "O114–H113": 0.96, "O78–H115": 0.98, "F112–H113": 2.54, "O114–H115": 1.85, "Si81–O78": 2.08}, "angles_deg": {"H113–F112–Si81": 98, "O78–Si81–F112": 78, "F112–H113–O114": 89, "H115–O114–H113": 113, "O114–H115–O78": 158, "Si81–O78–H115": 101}, "stiff_vibrations_per_cm": [1604, 3377, 3742, 3840], "bonded_neighbours_Å": {"O78": "H115 0.98, Si54 1.65, Si81 2.08", "Si81": "O85 1.62, O57 1.63, O78 2.08, F112 1.62, F111 1.63", "F112": "Si81 1.62", "H113": "O114 0.96", "O114": "H113 0.96, H116 0.97", "H115": "O78 0.98"}, "bader_charges_e": {"O78": -1.5, "Si81": 3.27, "F112": -0.85, "H113": 0.64, "O114": -1.28, "H115": 0.68}, "gap_eV": {"r²SCAN+rVV10": 6.48, "HSE06-D3(BJ)": 7.49}, "dipole_e_Å": 0.09}, {"state": "the path's end", "is": "a minimum", "energy_eV": -0.26, "lengths_Å": {"Si81–F112": 1.6, "O114–H113": 0.96, "O78–H115": 0.97, "F112–H113": 2.43, "O114–H115": 1.89, "Si81–O78": 2.56}, "stiff_vibrations_per_cm": [1595, 3557, 3749, 3852], "bonded_neighbours_Å": {"O78": "H115 0.97, Si54 1.62", "Si81": "F111 1.59, F112 1.60, O85 1.61, O57 1.62", "F112": "Si81 1.60", "H113": "O114 0.96", "O114": "H113 0.96, H116 0.96", "H115": "O78 0.97"}, "bader_charges_e": {"O78": -1.5, "Si81": 3.27, "F112": -0.85, "H113": 0.64, "O114": -1.27, "H115": 0.69}, "gap_eV": {"r²SCAN+rVV10": 6.59, "HSE06-D3(BJ)": 7.54}, "dipole_e_Å": 0.24}, {"state": "the surface after the step", "is": "a minimum", "lengths_Å": {"Si81–F112": 1.59, "O78–H115": 0.97, "Si81–O78": 2.55}, "stiff_vibrations_per_cm": [3654], "bonded_neighbours_Å": {"O78": "H115 0.97, Si54 1.62", "Si81": "F111 1.58, F112 1.59, O85 1.61, O57 1.62", "F112": "Si81 1.59", "H115": "O78 0.97"}, "bader_charges_e": {"O78": -1.51, "Si81": 3.27, "F112": -0.84, "H115": 0.7}, "gap_eV": {"r²SCAN+rVV10": 6.91, "HSE06-D3(BJ)": 7.99}, "band_edges_from_the_vacuum_eV": {"r²SCAN+rVV10": {"highest_filled": -8.51, "lowest_empty": -1.61}, "HSE06-D3(BJ)": {"highest_filled": -9.43, "lowest_empty": -1.44}}, "dipole_e_Å": -0.21}, {"state": "the leaving gas", "is": "a molecule of H₂O", "lengths_Å": {"O114–H113": 0.96}, "stiff_vibrations_per_cm": [1631, 3778, 3881], "bonded_neighbours_Å": {"H113": "O114 0.96", "O114": "H116 0.96, H113 0.96"}, "bader_charges_e": {"H113": 0.61, "O114": -1.24}, "homo_lumo_gap_eV": {"r²SCAN+rVV10": 7.19, "HSE06-D3(BJ)": 7.96}}]}, "structures": {"about": "Positions in Å of the reacting groups and the atoms that hold them, with the vacuum along +z. The minima and saddles are r²SCAN+rVV10's. The slab is periodic in its plane, so two bonded atoms may be printed a cell apart."}, "run_times": ["search for the lowest product with the learned potential PET-MAD and D3(BJ), 2 runs (113 to 116 atoms): 414 to 558 s each on 16 vCPUs (AMD EPYC, Intel Xeon).", "search for the step's paths with the learned potential PET-MAD and D3(BJ) (116 atoms): 3,359 s on 16 vCPUs (Intel Xeon).", "starts for a second search with the learned potential PET-MAD and D3(BJ) (116 atoms): 552 s on 8 vCPUs (AMD EPYC).", "searches for saddles and their ends with a learned potential, and not DFT (116 atoms): 237 s on one shared H100.", "single points on a second search's paths with the learned potential PET-MAD and D3(BJ) (116 atoms): 203 s on 4 vCPUs (Intel Xeon).", "first guesses at the step's saddles with the learned potential PET-MAD and D3(BJ) (113 atoms): 374 s on 16 vCPUs (AMD EPYC).", "relaxations with a learned potential, and not DFT (113 atoms): 54 s on one shared H100.", "checks of the proposed structures with the learned potential PET-MAD and D3(BJ) (113 atoms): 25 s on 8 vCPUs (Intel Xeon).", "search for adsorbed complexes with the learned potential PET-MAD and D3(BJ), 2 runs (116 atoms): 667 to 1,044 s each on 16 vCPUs (AMD EPYC).", "single points of a molecule or a capped cluster in HSE06-D3(BJ), ωB97M-V, r²SCAN+rVV10, in a triple-zeta basis, in PySCF, 9 runs (2 to 16 atoms): 7 to 100 s each on 8 vCPUs (AMD EPYC).", "CCSD(T) of a molecule or a capped cluster in a triple-zeta basis, with MP2 in a quadruple-zeta one, in PySCF, 4 runs (2 to 11 atoms): 6 to 95 s each on 8 vCPUs (AMD EPYC).", "CCSD(T) of a molecule or a capped cluster in a triple-zeta basis, with MP2 in a quadruple-zeta one, in PySCF, 5 runs (13 to 16 atoms): 199 to 463 s each on 16 vCPUs (AMD EPYC, Intel Xeon)."]}